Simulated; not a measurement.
{"formula": "HfZr3O8", "space_group": "P1", "property": "a calculation that gave no result", "of": {"calculation": "the study of a defect", "settings": {"put": "Eu", "on": "Zr", "light": true}}, "method": {"name": "the study of a defect, for the crystal as relaxed in r²SCAN", "program": "VASP 6.6.1"}, "notes": ["The remaining notes are on the crystal's structure and ground state.", "The gap in r²SCAN is typically 20 to 30% too narrow, by our tests."], "structure": {"cell": {"a": 5.062, "b": 5.088, "c": 5.276, "alpha": 89.92, "beta": 89.98, "gamma": 89.85}, "sites": [["Hf", "1a", 0, 0, 0], ["Zr", "1a", 0.0015, 0.4996, 0.5627], ["Zr", "1a", 0.534, 0.9992, 0.501], ["Zr", "1a", 0.5339, 0.4999, 0.0624], ["O", "1a", 0.1996, 0.8585, 0.6688], ["O", "1a", 0.2, 0.3551, 0.8999], ["O", "1a", 0.3337, 0.8597, 0.1672], ["O", "1a", 0.3392, 0.361, 0.4006], ["O", "1a", 0.732, 0.7508, 0.8025], ["O", "1a", 0.7329, 0.2495, 0.7626], ["O", "1a", 0.8059, 0.7519, 0.3005], ["O", "1a", 0.807, 0.2502, 0.261]], "relaxed_in": "r²SCAN", "starting_structure": "an ordered model of a disordered alloy, made by putting other elements into a structure from the Materials Project or the Crystallography Open Database and relaxing it with the learned potential PET-OMat"}, "ground_state": {"method": "r²SCAN", "program": "our DFT code", "energy_above_hull_meV_per_atom": 18, "magnetic_order": "none"}, "notes_on_the_results": {"notes": ["It was stopped before it finished."]}, "run_times": {"this_calculation": ["Our DFT code, r²SCAN single point (12 atoms, 72 k-points): 7 s on 4 vCPUs (AMD EPYC 9R45).", "Our DFT code, HSE06 single point with band energies (12 atoms, 36 k-points, bands at 8 k-points): 76 s on 16 vCPUs (AMD EPYC).", "Our DFT code, r²SCAN DFPT Γ-point phonons, permittivity and Born charges with their ground state (12 atoms, 72 k-points, further k-points of its own for the field's response): 3.4 min on 4 vCPUs (Intel Xeon Platinum 8259CL).", "Our DFT code, r²SCAN single point with band energies (12 atoms, 128 k-points, bands at 4 k-points): 14 s on 4 vCPUs (Intel Xeon 6975P-C).", "pydefect, finite-size charge corrections, 110 runs: 2 to 3 s each on 4 vCPUs, summing to 3.9 min."]}}